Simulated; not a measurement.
{"formula": "Cu2ZnGa", "space_group": "Fm-3m", "property": "orbital make-up of the electronic states", "method": {"name": "r²SCAN, with Löwdin's projections of the states", "program": "our DFT code", "known_error": "In our tests on 61 crystals, our DFT code and VASP agreed within 0.05 eV on a centre and 1 point on a share nine times in ten, but another choice of orbitals often changes a share by 10 to 60% of itself, and typically moves a centre by 0.1 eV, or by 0.3 for an early metal's d and 0.7 for a metal's p."}, "notes": ["Our DFT code projects the states on free atoms' orbitals, made orthogonal by Löwdin's method, and our own script averages over energy, so counts and shares are approximate.", "A shell's centre is the mean energy of the middle 80% of its filled states, over all its element's atoms, and its marks are the means around their 10% and 90% points. Its count includes its share of the bonds, so a formally empty shell has one too.", "In our tests against measurement (in arXiv:1505.05245 and arXiv:2007.11150), r²SCAN put the d states of Zn and Cd 1.6 to 3.2 eV too high.", "Energies are from the Fermi level, and states are counted down to −12 eV, or −17 for Zn 3d, Ga 4s and Ga 4p. A shell may have gaps between its marks, so its centre is a mean and needn't be a level. Weight in a distant band can pull a mark far out, and the centre too.", "Densities of states are of both spins, and are converged to about 5%, except beside narrow peaks and in dips. Those at the Fermi level are averaged over about 0.1 eV, so beside a steep edge they take in its tail.", "The rest of the states lies in shells that aren't named, such as most elements' outer s, or in no orbital, as between the atoms. Most metals' empty p shells aren't projected on, so their neighbours' counts and shares take in part of that weight."], "structure": {"cell": {"a": 5.885}, "sites": [["Cu", "8c", 0.25, 0.25, 0.25], ["Zn", "4a", 0, 0, 0], ["Ga", "4b", 0.5, 0.5, 0.5]], "relaxed_in": "r²SCAN", "starting_structure": "a calculated one from the Alexandria database"}, "values": {"filled_shells": {"Cu 3d": {"electrons_per_atom": 9.8, "centre_eV": -3.89, "lower_mark_eV": -5.1, "upper_mark_eV": -2.9}, "Zn 3d": {"electrons_per_atom": 10.0, "centre_eV": -8.16, "lower_mark_eV": -8.4, "upper_mark_eV": -7.5}, "Ga 4s": {"electrons_per_atom": 1.4, "centre_eV": -7.61, "lower_mark_eV": -10.4, "upper_mark_eV": -2.0}, "Ga 4p": {"electrons_per_atom": 3.2, "centre_eV": -4.19, "lower_mark_eV": -8.3, "upper_mark_eV": -0.9}}, "states_at_the_fermi_level_per_eV_per_atom": 0.18, "mean_states_per_eV_per_atom_in_ranges_from_the_fermi_level": {"−1.5 to 0 eV": 0.24, "−0.3 to 0 eV": 0.19, "0 to 0.3 eV": 0.17, "0 to 1.5 eV": 0.21}, "shares_at_the_fermi_level_percent": {"Ga 4p": 44, "Cu 3d": 16, "Ga 4s": 7, "Zn 3d": 1, "the rest": 32}, "states_at_the_fermi_level_per_eV_per_atom_of_its_element": {"Cu 3d": 0.056, "Zn 3d": 0.007, "Ga 4s": 0.052, "Ga 4p": 0.31}}, "ground_state": {"method": "r²SCAN", "program": "our DFT code", "energy_above_hull_meV_per_atom": 39, "magnetic_order": "none"}, "notes_on_the_results": {"notes": ["Within 1.5 eV of the Fermi level the density of states, per eV and atom and averaged over about 0.1 eV, is highest (0.32) at the upper end of that range. Within 1.5 eV of the Fermi level it is lowest (0.15) at +0.45 eV.", "The remaining notes are on the crystal's structure and ground state.", "Another structure of this formula, one from Alexandria in space group Pmmn, lies 15 meV per atom below the crystal."]}, "run_times": {"this_property": ["Our DFT code, r²SCAN single point with density of states (4 atoms, 11×11×11 k-mesh, 19×19×19 k-mesh for the density of states): 8 s on 4 vCPUs (AMD EPYC)."]}}